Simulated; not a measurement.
{"formula": "Fr2OsBrClF4", "space_group": "Fmm2", "property": "band gap", "method": {"name": "HSE06, without phonons or spin–orbit coupling", "program": "dft", "known_error": "In our one test on a magnet of a 4d or 5d metal HSE06's gap was about 2 eV wider than the measured one, and in 44 magnetic insulators of 3d metals it missed by 0.7 eV on average."}, "notes": ["Whether the gap is direct is judged in the zone of the magnetic cell, which is twice as large as the crystal's primitive cell and folds its bands.", "Spin–orbit coupling, which is left out, may change this gap.", "The remaining notes are on the crystal's structure and ground state.", "Nearly all the compounds of Fr from which the hull is built are copies of like elements' compounds, so a missing competing phase is likelier than usual.", "The magnetic orders were compared without spin–orbit coupling, which is strong on Os, and can change which is lowest.", "r²SCAN can choose the wrong magnetic order, or give one to a crystal that really has none."], "caution": "The crystal's structure or ground state is in some doubt; see the notes after the results.", "structure": {"cell": {"a": 9.924, "b": 10.704, "c": 8.615}, "sites": [["Fr", "8b", 0.25, 0.25, 0], ["Os", "4a", 0, 0, 0.2403], ["Br", "4a", 0, 0, 0.9504], ["Cl", "4a", 0, 0, 0.513], ["F", "8c", 0, 0.1854, 0.2418], ["F", "8d", 0.1929, 0, 0.2407]], "relaxed_in": "r²SCAN", "starting_structure": "a guess, made by putting other elements into another crystal's structure, with its cell estimated from like compounds, by learned potentials and a fit to DFT's volumes"}, "values": {"band_gap_eV": 2.03, "gap_type": "indirect", "least_direct_gap_eV": 2.12, "band_gap_with_spin_orbit_eV": null}, "ground_state": {"method": "r²SCAN", "program": "dft", "energy_above_hull_meV_per_atom": 19, "band_gap_eV": 0.69, "band_gap_with_spin_orbit_eV": 0.72, "magnetic_order": "antiferromagnetic"}, "notes_on_the_results": {"notes": ["HSE06 with spin–orbit coupling isn't set up here for magnets. The change that the coupling makes in r²SCAN would leave a gap of 2.06 eV, but what it does to this partly filled shell there needn't hold in HSE06.", "The remaining notes are on the crystal's structure and ground state.", "The crystal's relaxation began in space group I4mm with 9 atoms in the primitive cell, and didn't keep that symmetry.", "By the formula's charges, its Os has four 5d electrons, and in an octahedron spin–orbit coupling usually leaves such an ion with no moment (J = 0). So the real crystal may well have no moments on Os, and no order of them. In our tests K₂OsBr₆ and Ba₂YIrO₆ kept their moments even with the coupling, though both are really non-magnetic (Warzanowski et al., doi:10.1103/PhysRevB.108.125120, 2023; and Hammerath et al., arXiv:1707.06027, 2017)."]}, "run_times": {"this_property": ["HSE06 single point with band energies (18 atoms, 8 k-points, bands at 5 k-points, spin-polarised): 57 s on 32 vCPUs (Intel Xeon)."]}}